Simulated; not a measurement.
{"material": "Two layers of SnS₂, antiparallel, with added electrons or holes", "series": ["Two layers of SnS₂, antiparallel: the density of added electrons changes"], "method": "Plane-wave PAW DFT in VASP, for free-standing layers, in r²SCAN+rVV10, rev-vdW-DF2, rev-vdW-DF2 with spin–orbit coupling and LDA at 380 eV and 24×24 k-points. Each method's structures were relaxed with no field or carriers, and their atoms are held, so only the electrons respond. Electrons are added, or for a negative density taken away, with Fermi–Dirac fillings at 300 K and a truncated Coulomb interaction. So their field is the same on both sides, as between two distant, equal gates. A point is null where that field would pull the electrons out into the vacuum. Energies are the electrons' free energies. There is no magnetism, and spin–orbit coupling only where it's named, though it can decide which valleys the carriers fill. VASP's BRMIX warning comes at the first mixing, since the runs start from neutral atoms. At +0.3, +1 and +3×10¹³ electrons/cm² the carriers can fill light pockets, so all but the energies are from 45×45 k-points. With added electrons, the band edge is also sought between the k-points, every 0.02 Å⁻¹ along the lines of symmetry. Each layer's type of structure is assumed, and it may never have been made in that form. The FFT grids are set by hand, so that compared runs share them, and VASP warns wherever one is under its accurate size.", "definitions": "A stacking's letters are its planes' sites from the bottom, with capitals for the anions and a space between layers. Two layers are parallel if the sites run the same way from the first plane of each to its second. In the eclipsed stacking the facing anions lie over each other, and the hollow ones are a third and two thirds of the cell's long diagonal from it. The bridge lies midway between the hollows. The second hollow is the first's mirror image, with the opposite steps. The potential's step is the electrostatic potential in the vacuum above less that below, and so is positive where the dipole points up. With carriers, each side's sloping potential is carried on to the plane midway between the outermost atoms. Each list runs over the stated points.", "known_errors": ["Against measurements, r²SCAN+rVV10's mean absolute error, as a share of their mean, is 38% for the steps of MoS₂'s and WSe₂'s bilayers with up to 5×10¹² carriers/cm² (Deb et al., arXiv:2206.12215; 9 values, mostly too high; 82% in changes between like cases, with 8 of 13 the right way; mark missed). The marks are our own, and were set beforehand. In rev-vdW-DF2 with spin–orbit coupling the error is 52%, with 13 of those changes the right way. Those devices had one gate, where this calculation has two, and their authors warn that the probe underestimates the step under a gate.", "With the atoms held, the lattice's own response is missing."], "added_electrons_1e13_per_cm2": [-3, -1, -0.3, 0, 0.3, 1, 3], "first hollow (AbC AcB)": {"potential's_step_mV": {"r²SCAN+rVV10": [1.0, 2.8, 5.1, 7.2, 0.9, -9.0, -22.0], "LDA": [11.9, 18.7, 23.4, 26.4, 19.6, 6.2, -19.0]}, "carriers'_share_on_each_layer_from_the_bottom": {"r²SCAN+rVV10": [[0.51, 0.49], [0.52, 0.48], [0.53, 0.47], null, [0.41, 0.59], [0.43, 0.57], [0.46, 0.54]], "LDA": [[0.53, 0.47], [0.55, 0.45], [0.57, 0.43], null, [0.35, 0.65], [0.36, 0.64], [0.4, 0.6]]}, "Fermi_level_over_the_carriers'_band_edge_meV": {"r²SCAN+rVV10": [15.0, 47.0, 79.0, null, -37.0, 2.0, 53.0], "LDA": [22.0, 52.0, 84.0, null, -36.0, 2.0, 53.0]}}, "energies_meV_per_cell": {"the bridge over the first hollow (AbC AcB)": {"r²SCAN+rVV10": [16.27, 16.45, 16.43, 16.41, 16.19, 15.76, 15.03], "LDA": [22.39, 22.3, 22.19, 22.14, 21.75, 20.94, 19.21]}}, "r²SCAN+rVV10_structure_of_the_first_hollow": {"cell_A": [[3.1655, -1.8276, 0.0], [3.1655, 1.8276, 0.0], [0.0, 0.0, 24.0]], "fractional_positions": {"S": "0.0000 0.0000 0.3139; 0.6667 0.6667 0.4362; 0.0000 0.0000 0.5638; 0.3333 0.3333 0.6861", "Sn": "0.3333 0.3333 0.3750; 0.6667 0.6667 0.6250"}}, "run_times": ["r²SCAN+rVV10 relaxation in VASP, 3 runs (3 to 6 atoms): 62 to 263 s each on 8 vCPUs (AMD EPYC).", "r²SCAN+rVV10 relaxation in VASP (6 atoms): 560 s on 16 vCPUs (AMD EPYC).", "r²SCAN+rVV10 single point with carriers in VASP, 14 runs (6 atoms): 90 to 300 s each on 32 vCPUs (AMD EPYC, Intel Xeon).", "r²SCAN+rVV10 single point and bands with carriers in VASP, 3 runs (6 atoms): 300 to 514 s each on 32 vCPUs (AMD EPYC).", "rev-vdW-DF2 relaxation in VASP, 3 runs (3 to 6 atoms): 92 to 231 s each on 8 vCPUs (AMD EPYC).", "rev-vdW-DF2 single point with carriers in VASP, 7 runs (6 atoms): 76 to 126 s each on 16 vCPUs (AMD EPYC).", "rev-vdW-DF2 single point and bands with carriers in VASP, 3 runs (6 atoms): 175 to 259 s each on 32 vCPUs (Intel Xeon).", "rev-vdW-DF2 single point with carriers in VASP, 7 runs (6 atoms): 81 to 156 s each on 32 vCPUs (AMD EPYC, Intel Xeon).", "rev-vdW-DF2 single point with carriers and spin–orbit coupling in VASP, 14 runs (6 atoms): 253 to 1,268 s each on 32 vCPUs (AMD EPYC, Intel Xeon).", "rev-vdW-DF2 single point and bands with carriers and spin–orbit coupling in VASP, 3 runs (6 atoms): 917 to 1,361 s each on 32 vCPUs (AMD EPYC, Intel Xeon).", "LDA relaxation in VASP, 3 runs (3 to 6 atoms): 32 to 230 s each on 8 vCPUs (AMD EPYC, Intel Xeon).", "LDA single point with carriers in VASP, 7 runs (6 atoms): 53 to 119 s each on 16 vCPUs (AMD EPYC, Intel Xeon).", "LDA single point and bands with carriers in VASP, 3 runs (6 atoms): 152 to 314 s each on 32 vCPUs (AMD EPYC, Intel Xeon).", "LDA single point with carriers in VASP, 7 runs (6 atoms): 74 to 197 s each on 32 vCPUs (AMD EPYC)."]}